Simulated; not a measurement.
{"series": "A molecule breaks one of a surface atom's bonds (the etchant: HF; the surface: Si(100)-(2×1), with one OH and one H on each dimer, and every OH on the same side of the row; the site: 1; the bond: to *SiH (a dimer bond); the atom's end groups: (OH); the atom's bonds to the solid: 3)", "what_changes": "the proton's relay", "about": "These values are gathered from the members' own records, and the series may have further members that aren't given here. A pair of members is compared in the methods that have both. The methods disagree on it if two put it in opposite orders, each by more than any stated margin, and it's otherwise too close to tell if one is within that margin. Signs are counted likewise. A percentage is null where the mean size is within the margin. Agreement between methods doesn't show that they're right.", "quantities": [{"quantity": "the barrier from the lowest earlier minimum on the surface to the saddle, in eV", "methods_and_checks": [{"for": ["HF", "none"], "about": "Plane-wave PAW DFT on slabs in the DFT code, with no zero-point terms. A learned potential proposed the structures, r²SCAN+rVV10 converged them, and any other method is a single point on those. Where 17 saddles from the same search were set against experiments, mostly for small molecules on silicon and metals, r²SCAN+rVV10's energy from the gas was off by 0.38 eV on average (70% of their mean size), and too low in 16. Against seven measured activation energies of eliminations from silanes, halodisilanes and germanes in the gas, r²SCAN+rVV10 with zero-point terms was off by 0.18 eV on average (8%), and missed our mark on the changes between like reactions (0.28 eV off, or about 100% of their mean size). On those molecules ωB97M-V (7%) and CCSD(T) (5%) met our marks. The highest step of one atom's removal didn't predict the measured activation energies of eight whole etches of Si and SiO₂, and missed our mark. Three of those, all by halogens or their atoms, had a stage for which no path to a stable product was found, and the other five were off by 0.8 eV on average (about 80%). RPBE has no dispersion term, so can put a state that dispersion binds, as it does a large adsorbed molecule, far too high. The methods' agreement is therefore also counted without it. A value “on a cluster” is a hybrid's on the slab, corrected to the named method on a cluster that is cut from it, and so isn't independent of that hybrid's."}, {"for": ["H₂O"], "about": "Plane-wave PAW DFT on slabs in the DFT code, with no zero-point terms. A learned potential proposed the structures, r²SCAN+rVV10 converged them, and any other method is a single point on those. Where 17 saddles from the same search were set against experiments, mostly for small molecules on silicon and metals, r²SCAN+rVV10's energy from the gas was off by 0.38 eV on average (70% of their mean size), and too low in 16. Against seven measured activation energies of eliminations from silanes, halodisilanes and germanes in the gas, r²SCAN+rVV10 with zero-point terms was off by 0.18 eV on average (8%), and missed our mark on the changes between like reactions (0.28 eV off, or about 100% of their mean size). On those molecules ωB97M-V (7%) and CCSD(T) (5%) met our marks. The highest step of one atom's removal didn't predict the measured activation energies of eight whole etches of Si and SiO₂, and missed our mark. Three of those, all by halogens or their atoms, had a stage for which no path to a stable product was found, and the other five were off by 0.8 eV on average (about 80%). RPBE has no dispersion term, so can put a state that dispersion binds, as it does a large adsorbed molecule, far too high. The methods' agreement is therefore also counted without it."}], "members": [{"member": "HF", "note": "Its own record lists a doubt.", "r²SCAN+rVV10": 1.93, "CCSD(T) on a cluster": 2.27, "HSE06-D3(BJ)": 2.12, "rev-vdW-DF2": 1.83, "RPBE": 1.82, "ωB97M-V": 2.14}, {"member": "H₂O", "note": "No path was found."}, {"member": "none", "note": "Its own record lists a doubt.", "r²SCAN+rVV10": 1.83, "CCSD(T) on a cluster": 2.17, "HSE06-D3(BJ)": 2.06, "rev-vdW-DF2": 1.76, "RPBE": 1.92, "ωB97M-V": 2.02}], "agreement": {"margin": 0.03, "all methods but CCSD(T) on a cluster and RPBE": {"on_each_member's_sign": {"agree": 2, "disagree": 0}, "on_each_pair's_order": {"agree": 1, "disagree": 0}}, "all methods": {"on_each_member's_sign": {"agree": 2, "disagree": 0}, "on_each_pair's_order": {"agree": 0, "disagree": 1}}, "HSE06-D3(BJ) against r²SCAN+rVV10": {"on_each_member's_sign": {"agree": 2, "disagree": 0}, "on_each_pair's_order": {"agree": 1, "disagree": 0}, "mean_difference": 0.21, "mean_absolute_difference_as_percent_of_the_mean_size": 11.2, "mean_absolute_difference_in_changes_between_members_as_percent_of_their_mean_size": 40.0}, "rev-vdW-DF2 against r²SCAN+rVV10": {"on_each_member's_sign": {"agree": 2, "disagree": 0}, "on_each_pair's_order": {"agree": 1, "disagree": 0}, "mean_difference": -0.085, "mean_absolute_difference_as_percent_of_the_mean_size": 4.5, "mean_absolute_difference_in_changes_between_members_as_percent_of_their_mean_size": 30.0}, "ωB97M-V against r²SCAN+rVV10": {"on_each_member's_sign": {"agree": 2, "disagree": 0}, "on_each_pair's_order": {"agree": 1, "disagree": 0}, "mean_difference": 0.2, "mean_absolute_difference_as_percent_of_the_mean_size": 10.6, "mean_absolute_difference_in_changes_between_members_as_percent_of_their_mean_size": 20.0}, "CCSD(T) on a cluster against r²SCAN+rVV10": {"on_each_member's_sign": {"agree": 2, "disagree": 0}, "on_each_pair's_order": {"agree": 1, "disagree": 0}, "mean_difference": 0.34, "mean_absolute_difference_as_percent_of_the_mean_size": 18.1, "mean_absolute_difference_in_changes_between_members_as_percent_of_their_mean_size": 0.0}, "RPBE against r²SCAN+rVV10": {"on_each_member's_sign": {"agree": 2, "disagree": 0}, "on_each_pair's_order": {"agree": 0, "disagree": 1}, "mean_difference": -0.01, "mean_absolute_difference_as_percent_of_the_mean_size": 5.3, "mean_absolute_difference_in_changes_between_members_as_percent_of_their_mean_size": 200.0}}}, {"quantity": "the largest rise on the whole way from the reactants to the products, any desorption included, in eV", "methods_and_checks": [{"for": ["HF", "none"], "about": "Plane-wave PAW DFT on slabs in the DFT code, with no zero-point terms. A learned potential proposed the structures, r²SCAN+rVV10 converged them, and any other method is a single point on those. Where 17 saddles from the same search were set against experiments, mostly for small molecules on silicon and metals, r²SCAN+rVV10's energy from the gas was off by 0.38 eV on average (70% of their mean size), and too low in 16. Against seven measured activation energies of eliminations from silanes, halodisilanes and germanes in the gas, r²SCAN+rVV10 with zero-point terms was off by 0.18 eV on average (8%), and missed our mark on the changes between like reactions (0.28 eV off, or about 100% of their mean size). On those molecules ωB97M-V (7%) and CCSD(T) (5%) met our marks. The highest step of one atom's removal didn't predict the measured activation energies of eight whole etches of Si and SiO₂, and missed our mark. Three of those, all by halogens or their atoms, had a stage for which no path to a stable product was found, and the other five were off by 0.8 eV on average (about 80%). RPBE has no dispersion term, so can put a state that dispersion binds, as it does a large adsorbed molecule, far too high. The methods' agreement is therefore also counted without it. A value “on a cluster” is a hybrid's on the slab, corrected to the named method on a cluster that is cut from it, and so isn't independent of that hybrid's."}, {"for": ["H₂O"], "about": "Plane-wave PAW DFT on slabs in the DFT code, with no zero-point terms. A learned potential proposed the structures, r²SCAN+rVV10 converged them, and any other method is a single point on those. Where 17 saddles from the same search were set against experiments, mostly for small molecules on silicon and metals, r²SCAN+rVV10's energy from the gas was off by 0.38 eV on average (70% of their mean size), and too low in 16. Against seven measured activation energies of eliminations from silanes, halodisilanes and germanes in the gas, r²SCAN+rVV10 with zero-point terms was off by 0.18 eV on average (8%), and missed our mark on the changes between like reactions (0.28 eV off, or about 100% of their mean size). On those molecules ωB97M-V (7%) and CCSD(T) (5%) met our marks. The highest step of one atom's removal didn't predict the measured activation energies of eight whole etches of Si and SiO₂, and missed our mark. Three of those, all by halogens or their atoms, had a stage for which no path to a stable product was found, and the other five were off by 0.8 eV on average (about 80%). RPBE has no dispersion term, so can put a state that dispersion binds, as it does a large adsorbed molecule, far too high. The methods' agreement is therefore also counted without it."}], "members": [{"member": "HF", "note": "Its own record lists a doubt.", "r²SCAN+rVV10": 1.93, "CCSD(T) on a cluster": 2.27, "HSE06-D3(BJ)": 2.12, "rev-vdW-DF2": 1.83, "RPBE": 1.82, "ωB97M-V": 2.14}, {"member": "H₂O", "note": "No path was found."}, {"member": "none", "note": "Its own record lists a doubt.", "r²SCAN+rVV10": 1.83, "CCSD(T) on a cluster": 2.17, "HSE06-D3(BJ)": 2.06, "rev-vdW-DF2": 1.76, "RPBE": 1.92, "ωB97M-V": 2.02}], "agreement": {"margin": 0.03, "all methods but CCSD(T) on a cluster and RPBE": {"on_each_member's_sign": {"agree": 2, "disagree": 0}, "on_each_pair's_order": {"agree": 1, "disagree": 0}}, "all methods": {"on_each_member's_sign": {"agree": 2, "disagree": 0}, "on_each_pair's_order": {"agree": 0, "disagree": 1}}, "HSE06-D3(BJ) against r²SCAN+rVV10": {"on_each_member's_sign": {"agree": 2, "disagree": 0}, "on_each_pair's_order": {"agree": 1, "disagree": 0}, "mean_difference": 0.21, "mean_absolute_difference_as_percent_of_the_mean_size": 11.2, "mean_absolute_difference_in_changes_between_members_as_percent_of_their_mean_size": 40.0}, "rev-vdW-DF2 against r²SCAN+rVV10": {"on_each_member's_sign": {"agree": 2, "disagree": 0}, "on_each_pair's_order": {"agree": 1, "disagree": 0}, "mean_difference": -0.085, "mean_absolute_difference_as_percent_of_the_mean_size": 4.5, "mean_absolute_difference_in_changes_between_members_as_percent_of_their_mean_size": 30.0}, "ωB97M-V against r²SCAN+rVV10": {"on_each_member's_sign": {"agree": 2, "disagree": 0}, "on_each_pair's_order": {"agree": 1, "disagree": 0}, "mean_difference": 0.2, "mean_absolute_difference_as_percent_of_the_mean_size": 10.6, "mean_absolute_difference_in_changes_between_members_as_percent_of_their_mean_size": 20.0}, "CCSD(T) on a cluster against r²SCAN+rVV10": {"on_each_member's_sign": {"agree": 2, "disagree": 0}, "on_each_pair's_order": {"agree": 1, "disagree": 0}, "mean_difference": 0.34, "mean_absolute_difference_as_percent_of_the_mean_size": 18.1, "mean_absolute_difference_in_changes_between_members_as_percent_of_their_mean_size": 0.0}, "RPBE against r²SCAN+rVV10": {"on_each_member's_sign": {"agree": 2, "disagree": 0}, "on_each_pair's_order": {"agree": 0, "disagree": 1}, "mean_difference": -0.01, "mean_absolute_difference_as_percent_of_the_mean_size": 5.3, "mean_absolute_difference_in_changes_between_members_as_percent_of_their_mean_size": 200.0}}}, {"quantity": "the saddle's energy from the gas, in eV", "methods_and_checks": [{"for": ["HF", "none"], "about": "Plane-wave PAW DFT on slabs in the DFT code, with no zero-point terms. A learned potential proposed the structures, r²SCAN+rVV10 converged them, and any other method is a single point on those. Where 17 saddles from the same search were set against experiments, mostly for small molecules on silicon and metals, r²SCAN+rVV10's energy from the gas was off by 0.38 eV on average (70% of their mean size), and too low in 16. Against seven measured activation energies of eliminations from silanes, halodisilanes and germanes in the gas, r²SCAN+rVV10 with zero-point terms was off by 0.18 eV on average (8%), and missed our mark on the changes between like reactions (0.28 eV off, or about 100% of their mean size). On those molecules ωB97M-V (7%) and CCSD(T) (5%) met our marks. The highest step of one atom's removal didn't predict the measured activation energies of eight whole etches of Si and SiO₂, and missed our mark. Three of those, all by halogens or their atoms, had a stage for which no path to a stable product was found, and the other five were off by 0.8 eV on average (about 80%). RPBE has no dispersion term, so can put a state that dispersion binds, as it does a large adsorbed molecule, far too high. The methods' agreement is therefore also counted without it. A value “on a cluster” is a hybrid's on the slab, corrected to the named method on a cluster that is cut from it, and so isn't independent of that hybrid's."}, {"for": ["H₂O"], "about": "Plane-wave PAW DFT on slabs in the DFT code, with no zero-point terms. A learned potential proposed the structures, r²SCAN+rVV10 converged them, and any other method is a single point on those. Where 17 saddles from the same search were set against experiments, mostly for small molecules on silicon and metals, r²SCAN+rVV10's energy from the gas was off by 0.38 eV on average (70% of their mean size), and too low in 16. Against seven measured activation energies of eliminations from silanes, halodisilanes and germanes in the gas, r²SCAN+rVV10 with zero-point terms was off by 0.18 eV on average (8%), and missed our mark on the changes between like reactions (0.28 eV off, or about 100% of their mean size). On those molecules ωB97M-V (7%) and CCSD(T) (5%) met our marks. The highest step of one atom's removal didn't predict the measured activation energies of eight whole etches of Si and SiO₂, and missed our mark. Three of those, all by halogens or their atoms, had a stage for which no path to a stable product was found, and the other five were off by 0.8 eV on average (about 80%). RPBE has no dispersion term, so can put a state that dispersion binds, as it does a large adsorbed molecule, far too high. The methods' agreement is therefore also counted without it."}], "members": [{"member": "HF", "note": "Its own record lists a doubt.", "r²SCAN+rVV10": 0.44, "CCSD(T) on a cluster": 0.98, "HSE06-D3(BJ)": 0.75, "rev-vdW-DF2": 0.42, "RPBE": 1.05, "ωB97M-V": 0.82}, {"member": "H₂O", "note": "No path was found."}, {"member": "none", "note": "Its own record lists a doubt.", "r²SCAN+rVV10": 1.1, "CCSD(T) on a cluster": 1.51, "HSE06-D3(BJ)": 1.37, "rev-vdW-DF2": 1.06, "RPBE": 1.48, "ωB97M-V": 1.36}], "agreement": {"margin": 0.03, "all methods but CCSD(T) on a cluster and RPBE": {"on_each_member's_sign": {"agree": 2, "disagree": 0}, "on_each_pair's_order": {"agree": 1, "disagree": 0}}, "all methods": {"on_each_member's_sign": {"agree": 2, "disagree": 0}, "on_each_pair's_order": {"agree": 1, "disagree": 0}}, "HSE06-D3(BJ) against r²SCAN+rVV10": {"on_each_member's_sign": {"agree": 2, "disagree": 0}, "on_each_pair's_order": {"agree": 1, "disagree": 0}, "mean_difference": 0.29, "mean_absolute_difference_as_percent_of_the_mean_size": 37.7, "mean_absolute_difference_in_changes_between_members_as_percent_of_their_mean_size": 6.1}, "rev-vdW-DF2 against r²SCAN+rVV10": {"on_each_member's_sign": {"agree": 2, "disagree": 0}, "on_each_pair's_order": {"agree": 1, "disagree": 0}, "mean_difference": -0.03, "mean_absolute_difference_as_percent_of_the_mean_size": 3.9, "mean_absolute_difference_in_changes_between_members_as_percent_of_their_mean_size": 3.0}, "ωB97M-V against r²SCAN+rVV10": {"on_each_member's_sign": {"agree": 2, "disagree": 0}, "on_each_pair's_order": {"agree": 1, "disagree": 0}, "mean_difference": 0.32, "mean_absolute_difference_as_percent_of_the_mean_size": 41.6, "mean_absolute_difference_in_changes_between_members_as_percent_of_their_mean_size": 18.2}, "CCSD(T) on a cluster against r²SCAN+rVV10": {"on_each_member's_sign": {"agree": 2, "disagree": 0}, "on_each_pair's_order": {"agree": 1, "disagree": 0}, "mean_difference": 0.475, "mean_absolute_difference_as_percent_of_the_mean_size": 61.7, "mean_absolute_difference_in_changes_between_members_as_percent_of_their_mean_size": 19.7}, "RPBE against r²SCAN+rVV10": {"on_each_member's_sign": {"agree": 2, "disagree": 0}, "on_each_pair's_order": {"agree": 1, "disagree": 0}, "mean_difference": 0.495, "mean_absolute_difference_as_percent_of_the_mean_size": 64.3, "mean_absolute_difference_in_changes_between_members_as_percent_of_their_mean_size": 34.8}}}, {"quantity": "the adsorption energy, in eV", "methods_and_checks": [{"for": ["HF", "none"], "about": "Plane-wave PAW DFT on slabs in the DFT code, with no zero-point terms. A learned potential proposed the structures, r²SCAN+rVV10 converged them, and any other method is a single point on those. Where 17 saddles from the same search were set against experiments, mostly for small molecules on silicon and metals, r²SCAN+rVV10's energy from the gas was off by 0.38 eV on average (70% of their mean size), and too low in 16. Against seven measured activation energies of eliminations from silanes, halodisilanes and germanes in the gas, r²SCAN+rVV10 with zero-point terms was off by 0.18 eV on average (8%), and missed our mark on the changes between like reactions (0.28 eV off, or about 100% of their mean size). On those molecules ωB97M-V (7%) and CCSD(T) (5%) met our marks. The highest step of one atom's removal didn't predict the measured activation energies of eight whole etches of Si and SiO₂, and missed our mark. Three of those, all by halogens or their atoms, had a stage for which no path to a stable product was found, and the other five were off by 0.8 eV on average (about 80%). RPBE has no dispersion term, so can put a state that dispersion binds, as it does a large adsorbed molecule, far too high. The methods' agreement is therefore also counted without it. A value “on a cluster” is a hybrid's on the slab, corrected to the named method on a cluster that is cut from it, and so isn't independent of that hybrid's."}, {"for": ["H₂O"], "about": "Plane-wave PAW DFT on slabs in the DFT code, with no zero-point terms. A learned potential proposed the structures, r²SCAN+rVV10 converged them, and any other method is a single point on those. Where 17 saddles from the same search were set against experiments, mostly for small molecules on silicon and metals, r²SCAN+rVV10's energy from the gas was off by 0.38 eV on average (70% of their mean size), and too low in 16. Against seven measured activation energies of eliminations from silanes, halodisilanes and germanes in the gas, r²SCAN+rVV10 with zero-point terms was off by 0.18 eV on average (8%), and missed our mark on the changes between like reactions (0.28 eV off, or about 100% of their mean size). On those molecules ωB97M-V (7%) and CCSD(T) (5%) met our marks. The highest step of one atom's removal didn't predict the measured activation energies of eight whole etches of Si and SiO₂, and missed our mark. Three of those, all by halogens or their atoms, had a stage for which no path to a stable product was found, and the other five were off by 0.8 eV on average (about 80%). RPBE has no dispersion term, so can put a state that dispersion binds, as it does a large adsorbed molecule, far too high. The methods' agreement is therefore also counted without it."}], "members": [{"member": "HF", "note": "Its own record lists a doubt.", "r²SCAN+rVV10": -1.49, "CCSD(T) on a cluster": -1.28, "HSE06-D3(BJ)": -1.37, "rev-vdW-DF2": -1.41, "RPBE": -0.76, "ωB97M-V": -1.33}, {"member": "H₂O", "r²SCAN+rVV10": -1.49, "HSE06-D3(BJ)": -1.41, "rev-vdW-DF2": -1.41, "RPBE": -0.72, "ωB97M-V": -1.37}, {"member": "none", "note": "Its own record lists a doubt.", "r²SCAN+rVV10": -0.73, "CCSD(T) on a cluster": -0.65, "HSE06-D3(BJ)": -0.69, "rev-vdW-DF2": -0.7, "RPBE": -0.44, "ωB97M-V": -0.66}], "agreement": {"margin": 0.03, "all methods but CCSD(T) on a cluster and RPBE": {"on_each_member's_sign": {"agree": 3, "disagree": 0}, "on_each_pair's_order": {"agree": 2, "disagree": 0, "too_close_to_tell": 1}}, "all methods": {"on_each_member's_sign": {"agree": 3, "disagree": 0}, "on_each_pair's_order": {"agree": 2, "disagree": 1}}, "HSE06-D3(BJ) against r²SCAN+rVV10": {"on_each_member's_sign": {"agree": 3, "disagree": 0}, "on_each_pair's_order": {"agree": 2, "disagree": 0, "too_close_to_tell": 1}, "mean_difference": 0.08, "mean_absolute_difference_as_percent_of_the_mean_size": 6.5, "mean_absolute_difference_in_changes_between_members_as_percent_of_their_mean_size": 10.5}, "rev-vdW-DF2 against r²SCAN+rVV10": {"on_each_member's_sign": {"agree": 3, "disagree": 0}, "on_each_pair's_order": {"agree": 2, "disagree": 0, "too_close_to_tell": 1}, "mean_difference": 0.0633, "mean_absolute_difference_as_percent_of_the_mean_size": 5.1, "mean_absolute_difference_in_changes_between_members_as_percent_of_their_mean_size": 6.6}, "ωB97M-V against r²SCAN+rVV10": {"on_each_member's_sign": {"agree": 3, "disagree": 0}, "on_each_pair's_order": {"agree": 2, "disagree": 0, "too_close_to_tell": 1}, "mean_difference": 0.117, "mean_absolute_difference_as_percent_of_the_mean_size": 9.4, "mean_absolute_difference_in_changes_between_members_as_percent_of_their_mean_size": 11.8}, "RPBE against r²SCAN+rVV10": {"on_each_member's_sign": {"agree": 3, "disagree": 0}, "on_each_pair's_order": {"agree": 2, "disagree": 0, "too_close_to_tell": 1}, "mean_difference": 0.597, "mean_absolute_difference_as_percent_of_the_mean_size": 48.2, "mean_absolute_difference_in_changes_between_members_as_percent_of_their_mean_size": 63.2}, "CCSD(T) on a cluster against r²SCAN+rVV10": {"on_each_member's_sign": {"agree": 2, "disagree": 0}, "on_each_pair's_order": {"agree": 1, "disagree": 0}, "mean_difference": 0.145, "mean_absolute_difference_as_percent_of_the_mean_size": 13.1, "mean_absolute_difference_in_changes_between_members_as_percent_of_their_mean_size": 17.1}}}, {"quantity": "the reaction energy, in eV", "methods_and_checks": [{"for": ["HF", "none"], "about": "Plane-wave PAW DFT on slabs in the DFT code, with no zero-point terms. A learned potential proposed the structures, r²SCAN+rVV10 converged them, and any other method is a single point on those. Where 17 saddles from the same search were set against experiments, mostly for small molecules on silicon and metals, r²SCAN+rVV10's energy from the gas was off by 0.38 eV on average (70% of their mean size), and too low in 16. Against seven measured activation energies of eliminations from silanes, halodisilanes and germanes in the gas, r²SCAN+rVV10 with zero-point terms was off by 0.18 eV on average (8%), and missed our mark on the changes between like reactions (0.28 eV off, or about 100% of their mean size). On those molecules ωB97M-V (7%) and CCSD(T) (5%) met our marks. The highest step of one atom's removal didn't predict the measured activation energies of eight whole etches of Si and SiO₂, and missed our mark. Three of those, all by halogens or their atoms, had a stage for which no path to a stable product was found, and the other five were off by 0.8 eV on average (about 80%). RPBE has no dispersion term, so can put a state that dispersion binds, as it does a large adsorbed molecule, far too high. The methods' agreement is therefore also counted without it. A value “on a cluster” is a hybrid's on the slab, corrected to the named method on a cluster that is cut from it, and so isn't independent of that hybrid's. A relay comes back unchanged, so it can't change this energy. Any differences here only show which forms of the surface and the product each case's search found."}, {"for": ["H₂O"], "about": "Plane-wave PAW DFT on slabs in the DFT code, with no zero-point terms. A learned potential proposed the structures, r²SCAN+rVV10 converged them, and any other method is a single point on those. Where 17 saddles from the same search were set against experiments, mostly for small molecules on silicon and metals, r²SCAN+rVV10's energy from the gas was off by 0.38 eV on average (70% of their mean size), and too low in 16. Against seven measured activation energies of eliminations from silanes, halodisilanes and germanes in the gas, r²SCAN+rVV10 with zero-point terms was off by 0.18 eV on average (8%), and missed our mark on the changes between like reactions (0.28 eV off, or about 100% of their mean size). On those molecules ωB97M-V (7%) and CCSD(T) (5%) met our marks. The highest step of one atom's removal didn't predict the measured activation energies of eight whole etches of Si and SiO₂, and missed our mark. Three of those, all by halogens or their atoms, had a stage for which no path to a stable product was found, and the other five were off by 0.8 eV on average (about 80%). RPBE has no dispersion term, so can put a state that dispersion binds, as it does a large adsorbed molecule, far too high. The methods' agreement is therefore also counted without it. A relay comes back unchanged, so it can't change this energy. Any differences here only show which forms of the surface and the product each case's search found."}], "members": [{"member": "HF", "note": "Its own record lists a doubt. It's to the lowest product found. The path's own is -1.46 eV in r²SCAN+rVV10.", "r²SCAN+rVV10": -1.52, "CCSD(T) on a cluster": -1.5, "HSE06-D3(BJ)": -1.31, "rev-vdW-DF2": -1.35, "RPBE": -0.83, "ωB97M-V": -1.58}, {"member": "H₂O", "r²SCAN+rVV10": -1.52, "HSE06-D3(BJ)": -1.31, "rev-vdW-DF2": -1.35, "RPBE": -0.83, "ωB97M-V": -1.58}, {"member": "none", "note": "Its own record lists a doubt.", "r²SCAN+rVV10": -1.52, "CCSD(T) on a cluster": -1.5, "HSE06-D3(BJ)": -1.31, "rev-vdW-DF2": -1.35, "RPBE": -0.83, "ωB97M-V": -1.58}], "agreement": {"margin": 0.03, "all methods but CCSD(T) on a cluster and RPBE": {"on_each_member's_sign": {"agree": 3, "disagree": 0}, "on_each_pair's_order": {"agree": 0, "disagree": 0, "too_close_to_tell": 3}}, "all methods": {"on_each_member's_sign": {"agree": 3, "disagree": 0}, "on_each_pair's_order": {"agree": 0, "disagree": 0, "too_close_to_tell": 3}}, "HSE06-D3(BJ) against r²SCAN+rVV10": {"on_each_member's_sign": {"agree": 3, "disagree": 0}, "on_each_pair's_order": {"agree": 0, "disagree": 0, "too_close_to_tell": 3}, "mean_difference": 0.21, "mean_absolute_difference_as_percent_of_the_mean_size": 13.8, "mean_absolute_difference_in_changes_between_members_as_percent_of_their_mean_size": null}, "rev-vdW-DF2 against r²SCAN+rVV10": {"on_each_member's_sign": {"agree": 3, "disagree": 0}, "on_each_pair's_order": {"agree": 0, "disagree": 0, "too_close_to_tell": 3}, "mean_difference": 0.17, "mean_absolute_difference_as_percent_of_the_mean_size": 11.2, "mean_absolute_difference_in_changes_between_members_as_percent_of_their_mean_size": null}, "ωB97M-V against r²SCAN+rVV10": {"on_each_member's_sign": {"agree": 3, "disagree": 0}, "on_each_pair's_order": {"agree": 0, "disagree": 0, "too_close_to_tell": 3}, "mean_difference": -0.06, "mean_absolute_difference_as_percent_of_the_mean_size": 3.9, "mean_absolute_difference_in_changes_between_members_as_percent_of_their_mean_size": null}, "RPBE against r²SCAN+rVV10": {"on_each_member's_sign": {"agree": 3, "disagree": 0}, "on_each_pair's_order": {"agree": 0, "disagree": 0, "too_close_to_tell": 3}, "mean_difference": 0.69, "mean_absolute_difference_as_percent_of_the_mean_size": 45.4, "mean_absolute_difference_in_changes_between_members_as_percent_of_their_mean_size": null}, "CCSD(T) on a cluster against r²SCAN+rVV10": {"on_each_member's_sign": {"agree": 2, "disagree": 0}, "on_each_pair's_order": {"agree": 0, "disagree": 0, "too_close_to_tell": 1}, "mean_difference": 0.02, "mean_absolute_difference_as_percent_of_the_mean_size": 1.3, "mean_absolute_difference_in_changes_between_members_as_percent_of_their_mean_size": null}}}]}